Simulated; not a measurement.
{"formula": "ZrCoGa", "space_group": "P-62m", "property": "plasma frequency and Fermi velocity", "method": {"name": "r²SCAN", "program": "The DFT code and BoltzTraP2 26.3.1", "known_error": "In our tests on 28 metals, its plasma frequencies missed the measured ones by 13% in the median and were mostly too high, most of all in the magnets Fe and FeSn, at 1.7 and 2.6 times the measured."}, "notes": ["BoltzTraP2 interpolated the bands from 348 irreducible k-points. The sums over the Fermi surface are at 300 K, without spin–orbit coupling, averaged over magnetic domains. The plasma frequency is Drude's, unscreened. All electrons are taken to have one mean free path λ, which isn't calculated. Correlations that make electrons heavier are left out.", "These are the figures of the magnetic order that is given, and can change much with that order.", "The remaining notes are on the crystal's structure and ground state.", "A crystal with this formula and space group has been made, but this one began from another, predicted structure, and needn't have the same arrangement of atoms.", "r²SCAN puts the magnetic metals Cr, Fe and Co too low in energy beside many of their compounds, so one that has been made can seem unstable, most of all where that element is among its competing phases.", "A non-collinear magnetic order, of which none was calculated, may be lower.", "r²SCAN can give a metal moments that are too large, or that the real one lacks, and can choose the wrong order."], "caution": "The crystal's structure or ground state is in some doubt; see the notes after the results.", "structure": {"cell": {"a": 6.941, "c": 3.439}, "sites": [["Zr", "3f", 0.401, 0, 0], ["Co", "3g", 0.7392, 0, 0.5], ["Ga", "1a", 0, 0, 0], ["Ga", "2d", "1/3", "2/3", 0.5]], "relaxed_in": "r²SCAN", "starting_structure": "a calculated one from the Open Quantum Materials Database"}, "values": {"plasma_frequency_eV": 2.22, "rms_fermi_velocity_1e5_m_per_s": 2.53, "resistivity_times_mean_free_path_1e-16_ohm_m2": 28.5, "lowest_plasma_frequency_eV": 1.08, "highest_plasma_frequency_eV": 3.52, "resistivity_times_mean_free_path_along_best_axis_1e-16_ohm_m2": 12.5, "resistivity_times_mean_free_path_along_worst_axis_1e-16_ohm_m2": 78.8}, "ground_state": {"method": "r²SCAN", "program": "dft", "energy_above_hull_meV_per_atom": 30, "magnetic_order": "antiferromagnetic"}, "notes_on_the_results": {"notes": ["The plasma frequency is 1.08 eV in the ab plane and 3.52 along c, with a root mean square of 2.22. On their own k-mesh, these sums have 0.47 states per eV and atom at the Fermi level.", "The resistivity times λ is 78.8 × 10⁻¹⁶ Ω m² in the ab plane and 12.5 along c, with a harmonic mean of 28.5.", "The remaining notes are on the crystal's structure and ground state.", "Another structure of this formula, one from the Materials Project in space group P-62m too but with its atoms arranged differently, lies 25 meV per atom below the crystal.", "In its magnetic order, a distortion shifts atoms by up to 0.02 Å, which is averaged out in the structure that is given."]}, "run_times": {"this_property": ["r²SCAN single point with band energies, 5 runs (18 atoms, 448 k-points, spin-polarised): from 61 s (bands at 60 k-points) to 3.0 min (bands at 320 k-points) on 16 vCPUs (AMD EPYC), summing to 10 min.", "BoltzTraP2, band interpolation and Boltzmann transport, 3 runs (18 atoms, 16 bands): from 5 s (60 irreducible k-points) to 6 s (348 irreducible k-points) on 4 vCPUs (AMD EPYC), summing to 16 s.", "Together these used 2.7 vCPU-hours."]}}